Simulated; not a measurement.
{"formula": "AuAsF6", "space_group": "F-43m", "property": "refractive index and optical absorption", "method": {"name": "r²SCAN with spin–orbit coupling, by independent particles, with the shift that would give HSE06's gap without the coupling, and without excitons, local fields or phonons", "program": "dft", "known_error": "In our tests it missed 15 measured gaps of compounds of Tl, Pb or Bi by 0.4 eV on average, mostly too low, and eight refractive indices were 4% too high."}, "notes": ["Each transition is smeared by 0.1 eV, which limits how well an onset is placed.", "The onsets share the error of HSE06's gap. In our tests on 150 semiconductors to which it gave 1 to 4 eV, HSE06 missed the measured gap by 0.3 eV on average, and was up to about 1 eV too narrow in ionic ones.", "The remaining notes are on the crystal's structure and ground state.", "In our tests on compounds of Rh, Ir, Pd, Pt or Au with oxygen or a halogen, the gap in r²SCAN was typically 30 to 50% narrower than HSE06's, which may itself be too wide.", "With spin–orbit coupling a gap in r²SCAN is usually too narrow, so it needn't be nearer the real one than the gap without."], "caution": "Some of these results are doubtful; see the notes after them.", "structure": {"cell": {"a": 7.82}, "sites": [["Au", "4a", 0, 0, 0], ["As", "4c", 0.25, 0.25, 0.25], ["F", "24g", 0.0271, 0.25, 0.25]], "relaxed_in": "r²SCAN", "starting_structure": "a calculated one from the Open Quantum Materials Database"}, "values": {"refractive_index_at_long_wavelengths": 1.54, "electronic_permittivity": 2.37, "refractive_index_at_589_nm": 1.56, "abbe_number": null, "onset_of_direct_absorption_at_1_per_μm_eV": 3.2, "onset_above_band_gap_eV": 0.66, "onset_of_direct_absorption_at_10_per_μm_eV": 4.49, "direct_absorption_at_589_nm_per_μm": 0, "efficiency_of_an_ideal_solar_cell_0.5_μm_thick_by_direct_absorption_percent": 2.3}, "ground_state": {"method": "r²SCAN", "program": "dft", "energy_above_hull_meV_per_atom": 83, "magnetic_order": "none"}, "notes_on_the_results": {"notes": ["Every transition is moved up by 1.59 eV, which without the coupling would make the least direct gap 3.66 eV, as in HSE06. The coupling narrows r²SCAN's least direct gap by 0.61 eV, to 1.46 eV, which the shift makes 3.05 eV. It narrows r²SCAN's band gap by 0.55 eV, and the same change turns the 3.09 eV in HSE06 into 2.54 eV.", "Up to 10 eV, the mean ε₂, smoothed by 0.1 eV, has peaks of 0.65 at 4.5 eV, 0.31 at 6.1 eV and 0.82 at 8.7 eV.", "The index rises by 0.0215 from 656 to 486 nm, for an Abbe number of 26.1, which doesn't count, since with phonons the crystal would absorb some of that light across its indirect gap.", "Sunlight (AM1.5G) offers 5.7 mA/cm² above the band gap of 2.54 eV, of which a film 500 nm thick on a mirror, with no reflection at its front, absorbs 1.1 by direct transitions. With only the radiative loss of a perfect absorber with that gap, a film's efficiency would be 2.3%. With so indirect a gap a real film also absorbs with a phonon's help, as silicon does, and could be far more efficient. That is as uncertain as the absorption near the edge.", "Without the coupling, by the same functional and shift, absorption would reach 1 per μm at 3.76 eV, which is 0.67 eV above its band gap of 3.09 eV; the index at 589 nm would be 1.55; the Abbe number would be 37.6; a film's efficiency would be 0.4%.", "The shift exceeds the unshifted direct gap with the coupling, so the strength of the absorption near the edge is uncertain."]}, "run_times": {"this_property": ["r²SCAN single point (8 atoms, 7×7×7 k-mesh): 6 s on 4 vCPUs (AMD EPYC).", "HSE06 single point (8 atoms, 4×4×4 k-mesh): 10 s on 16 vCPUs (AMD EPYC).", "r²SCAN+SOC single point with band energies (8 atoms, 4×4×4 k-mesh, with a search for the band edges over many further k-points): 5 s on 16 vCPUs (AMD EPYC).", "r²SCAN+SOC single point with independent-particle optics (8 atoms, 6×6×6 k-mesh, 30×30×30 k-mesh for the optics, 128 bands): 2.8 min on 16 vCPUs (AMD EPYC).", "r²SCAN single point with independent-particle optics (8 atoms, 6×6×6 k-mesh, 30×30×30 k-mesh for the optics, 64 bands): 41 s on 16 vCPUs (AMD EPYC).", "r²SCAN single point with independent-particle optics (8 atoms, 5×5×5 k-mesh, 64 bands, k·p interpolation between the k-points): 14 s on 4 vCPUs (AMD EPYC).", "Together these used 61 vCPU-minutes."]}}